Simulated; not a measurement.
{"formula": "La3Cu3Ga", "space_group": "Cmcm", "property": "optical response and colour of a metal", "method": {"name": "r²SCAN", "program": "dft", "known_error": "In our tests on 21 metals, its reflectance near 633 nm missed the measured one by 4 percentage points in the median, but by 19 to 28 in copper, TiN and AuAl₂, and in an earlier test by 38 in VN."}, "notes": ["The spectrum is that of independent particles, without local fields or spin–orbit coupling. The free electrons' damping isn't calculated, but taken as 0.1 eV. The transitions between bands are smeared by 0.1 eV, and their lifetimes, which would smooth peaks and dips, are left out.", "A reflectance is a flat surface's at normal incidence, and the colour is that of its mirror reflection in daylight. They and ε are means over polarisations. The film is free-standing and has that mean ε, and the sunlight is AM1.5G. The sphere is far smaller than the wavelength, and a value for a range is a mean over photon energy.", "r²SCAN puts the filled d bands of Cu too high, so any transitions from them begin too low, in a true metal by some tenths of an eV. r²SCAN misplaces the f levels of La, so the transitions from or to them are unreliable.", "The lowest plasmon is taken as the first energy at which ε₁ rises through zero with an ε₂ under 2, or under 5 if that zero is sharp. The strongest peak of energy loss can lie far higher. Over 8 eV ε₁ often grazes zero, so the plasmon can be many eV wide, and another zero could have counted. Its energy hasn't been tested against measurement."], "values": {"unscreened_plasma_energy_of_free_electrons_eV": 2.55, "least_unscreened_plasma_energy_over_polarisations_eV": 2.21, "polarisation_of_plasmon_and_onset": "along a", "lowest_plasmon_eV": 12.18, "interband_onset_eV": null, "reflectance_percent": {"450 nm": 54, "550 nm": 63, "633 nm": 63, "650 nm": 63}, "permittivity_at_633_nm": {"ε1": -8.5, "ε2": 19}, "interband_ε2": {"0.5 eV": 85, "0.75 eV": 69, "1 eV": 51, "1.25 eV": 40, "1.5 eV": 30, "2 eV": 19, "3 eV": 7.5, "5 eV": 7.3}, "plasmonic_quality_−ε1/ε2_at_633_nm": 0.44, "colour_CIELAB": {"L*": 83, "a*": -3, "b*": 7, "C*": 8}, "sunlight_absorbed_by_an_opaque_piece_percent": 36, "daylight_through_a_10_nm_film_percent": 26, "width_of_hyperbolic_range_eV": 0.0, "absorption_of_a_small_sphere_in_water_um2_per_um3": {"400 to 700 nm": 23, "700 to 1350 nm": 4.2}, "mean_interband_ε2_from_800_to_2500_nm": 53}, "structure": {"cell": {"a": 4.332, "b": 10.605, "c": 13.849}, "sites": [["La", "4c", 0, 0.0029, 0.25], ["La", "8f", 0, 0.2874, 0.1009], ["Cu", "4c", 0, 0.6986, 0.25], ["Cu", "8f", 0, 0.4293, 0.5889], ["Ga", "4a", 0, 0, 0]], "relaxed_in": "r²SCAN", "starting_structure": "a calculated one from the Alexandria database"}, "ground_state": {"method": "r²SCAN", "program": "dft", "energy_above_hull_meV_per_atom": 37, "magnetic_order": "none"}, "notes_on_the_results": {"notes": ["The free electrons' plasma energy is 2.55 eV (2.9 along a, 2.2 along b and 2.5 along c). The plasmon is given for light polarised along a, where the crystal conducts best. That polarisation's ε₁ first rises through zero at 3.25 eV, but with an ε₂ of 6.8 that is too damped to count as a plasmon. The lowest zero that is sharp, or has little loss, is the plasmon at 12.18 eV.", "Up to 8 eV, the mean ε₂ of the transitions between bands has a local peak of 9.6 at 4.0 eV. For light polarised along a, the ε₂ of the transitions between bands is already over 1 at 0.3 eV, the lowest energy that is looked at, so no onset is given. A clear window, in which it stays under 1 just above the plasmon, is looked for only where the plasmon lies under 5 eV.", "At 633 nm, depending on the polarisation, it reflects 60% along a, 62% along b and 66% along c, a contrast of 6 points.", "Between 0.5 and 5 eV, a small sphere of it in water absorbs with its most prominent peak at 3.06 eV, where its cross-section for each volume is 43 μm² per μm³ and ε is −1.6 + 6.7i for the polarisation that absorbs most. By 5 eV that cross-section has risen further, to 75. The sphere's plasmon needs ε₁ near −3.5 and a small ε₂.", "From 3.19 eV to 4.14 eV, ε₁ is negative for one polarisation and positive for another, and that is the widest of several such stretches. But to count as hyperbolic it has to be larger in size than ε₂ in both, and no such range is 0.05 eV wide. Within that stretch it comes nearest at 3.61 eV, where ε is 1.4 + 8.3i along a, −0.77 + 11i along b and −1.5 + 8.7i along c."]}, "run_times": {"this_property": ["r²SCAN single point with independent-particle optics (14 atoms, 192 k-points, 266 bands, k·p interpolation between the k-points): 8.5 min on 4 vCPUs (Intel Xeon)."]}}